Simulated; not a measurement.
{"formula": "AgHg2NpO6", "space_group": "P-1", "property": "effective masses", "method": {"name": "r²SCAN+rVV10 without spin–orbit coupling or phonons, as the bare bands' conductivity masses, averaged over each edge's carriers at 300 K", "program": "The DFT code and BoltzTraP2 26.3.1"}, "notes": ["A carrier's mass is the harmonic mean over directions.", "The distance to the next band is the least at one k-point, among the states within 0.1 eV of the edge.", "Values are capped at 50 mₑ. A heavier mass is only rough, and the interpolation's noise can make it far too light.", "In reality an actinide's 5f bands are much changed by spin–orbit coupling and by correlation, which are left out, so the figures for any edge that is made of them are only a rough guide.", "Coordinates of k are in the reciprocal axes of the conventional cell.", "The remaining notes are on the crystal's structure and ground state.", "Where empty 5f levels set the gap, that in r²SCAN+rVV10 can be far narrower than a hybrid functional's, and we haven't tested it against measurement."], "caution": "Some of these results are doubtful; see the notes after them.", "values": {"electron_mass_mₑ": "over 50", "electron_masses_by_direction_mₑ": {"at 24° from b": "over 50", "at 10° from a": "over 50", "at 10° from the normal to the ab plane": "over 50"}, "electron_density_of_states_mass_mₑ": 45, "effective_density_of_conduction_states_at_300_K_per_cm3": 7.6e+21, "conduction_bottom_at": "zone-boundary point k = (0, 0.5, 0)", "distance_to_the_next_conduction_band_eV": 0.45, "hole_mass_mₑ": 2.8, "hole_masses_by_direction_mₑ": {"at 19° from a": 2.0, "at 6° from [101]": 3.3, "at 11° from the normal to the ac plane": 3.6}, "hole_density_of_states_mass_mₑ": 2.8, "effective_density_of_valence_states_at_300_K_per_cm3": 1.2e+20, "valence_top_at": "zone-boundary point k = (0, 0, 0.5)", "distance_to_the_next_valence_band_eV": 0.81}, "structure": {"cell": {"a": 5.224, "b": 6.087, "c": 6.279, "alpha": 100.22, "beta": 118.83, "gamma": 110.61}, "sites": [["Ag", "1a", 0, 0, 0], ["Hg", "2i", 0.483, 0.1632, 0.7379], ["Np", "1g", 0, 0.5, 0.5], ["O", "2i", 0.0943, 0.8893, 0.7102], ["O", "2i", 0.1235, 0.6344, 0.2697], ["O", "2i", 0.4428, 0.5987, 0.7541]], "relaxed_in": "r²SCAN+rVV10", "starting_structure": "a calculated one from the Alexandria database"}, "ground_state": {"method": "r²SCAN+rVV10", "program": "dft", "energy_above_hull_meV_per_atom": 59, "magnetic_order": "none"}, "notes_on_the_results": {"notes": ["Electrons, whose edge lies at the zone-boundary point k = (0, 0.5, 0): 210 mₑ at 24° from b, 390 at 10° from a and 640 at 10° from the normal to the ab plane, with a harmonic mean of 340. Their density-of-states mass, with all bands and valleys, is 45.3 mₑ. At the edge's own wavevector, the next band lies 0.49 eV higher. Among the states within 0.1 eV of the edge, that vertical distance falls to about 0.45 eV.", "HSE06 puts the conduction bottom at zone-boundary point k = (0, 0.5, −0.5), so the electrons' masses may differ from these.", "The gap of these bands, 0.27 eV, is well under HSE06's with spin–orbit coupling, 1.50, so their edges may be other states than the real ones, or have other shapes.", "The remaining notes are on the crystal's structure and ground state.", "The crystal's strongest bonds, judged by their lengths, formed layers before its relaxation, and now form a three-dimensional network."], "on_the_method": {"known_error": "We have no test on bands as narrow as its electrons', whose masses depend strongly on the functional, and whose real carriers often hop as small polarons."}}, "run_times": {"this_property": ["r²SCAN+rVV10 single point with band energies, 5 runs (10 atoms, 150 k-points): from 7 s (bands at 1 k-point) to 19 s (bands at 320 k-points) on 16 vCPUs, summing to 71 s.", "BoltzTraP2, band interpolation and Boltzmann transport (10 atoms, 3 bands, 455 irreducible k-points): 6 s on 4 vCPUs (AMD EPYC).", "Together these used 19 vCPU-minutes."]}}